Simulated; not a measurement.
{"formula": "LiO2", "space_group": "Pbca", "property": "relaxed structure and formation energy", "method": {"name": "r²SCAN", "program": "dft", "known_error": "On oxides and halides in our tests, it missed measured formation enthalpies by 0.07 eV per atom and volumes by 1% on average. Its competing phases and elements may have used one too. Put on one zero, their energies agreed within 0.13 meV per atom in nine of ten, but about one magnetic run in fifty ended in another state."}, "notes": ["A learned potential took the relaxation's first steps, and DFT finished it. No distortion of lower symmetry was looked for, except any that an order of spins or orbitals brings, so the crystal may be unstable against one.", "The hull is built from a list of measured and predicted phases of these elements, in the same method. Most of those were relaxed by a learned potential and then loosely by DFT, which in a few left the potential's cell as it was.", "The formation energy is relative to bcc Li and O₂ molecules.", "Where the moments lie on non-metals, the gap in r²SCAN can be far narrower than a hybrid functional's.", "r²SCAN can choose the wrong magnetic order, or give one to a crystal that really has none."], "caution": "Some of these results are doubtful; see the notes after them.", "values": {"formation_energy_eV_per_atom": -0.948, "energy_above_hull_meV_per_atom": 79, "cohesive_energy_eV_per_atom": 3.37, "band_gap_eV": 0.36, "gap_is_direct": false, "least_direct_gap_eV": 0.48, "density_g_per_cm3": 2.25, "volume_Å3_per_atom": 9.57, "magnetic_order": "antiferromagnetic", "kind_of_order_is_decided_in_this_method": false, "net_moment_μB_per_formula_unit": 0.0, "dimensions_of_bonding": 3, "is_polar": false, "nearest_neighbours_Å": {"O–O": 1.33, "Li–O": 2.04}, "neighbours": {"Li": "6 O (4 at 2.04 and 2 at 2.31 Å) [LiO₆ octahedron, uneven bonds, angles 83 to 97°; 2 more O at 2.78 Å]", "O": "1 O at 1.33 Å and 3 Li (2 at 2.04 and 1 at 2.31 Å)"}, "shortest_distances_of_other_pairs_Å": {"Li–Li": 3.41}, "lowest_mixture_of_other_formulas": [{"formula": "Li2O2", "space_group": "P6_3/mmc", "share_of_atoms": 0.667, "formation_energy_eV_per_atom": -1.528, "structure_is_from": "the Materials Project"}, {"formula": "O2", "space_group": "C2/m", "share_of_atoms": 0.333, "formation_energy_eV_per_atom": -0.028, "structure_is_from": "the Materials Project"}], "energy_above_that_mixture_meV_per_atom": 79}, "measured": ["Measured on LiO2 (Fm-3m): volume 8.59 Å³/atom (diffraction)."], "structure": {"cell": {"a": 4.797, "b": 4.857, "c": 4.929}, "sites": [["Li", "4a", 0, 0, 0], ["O", "8c", 0.0882, 0.0932, 0.451]], "relaxed_in": "r²SCAN", "before_relaxation": {"source": "a guess, made by putting other elements into another crystal's structure, and relaxing or resizing it with learned potentials", "space_group": "Pa-3", "cell": {"a": 4.78}, "sites": [["Li", "4a", 0, 0, 0], ["O", "8c", 0.4196, 0.4196, 0.4196]]}}, "notes_on_the_results": {"notes": ["The crystal's relaxation began in space group Pa-3 with 12 atoms in the primitive cell, and didn't keep that symmetry.", "Through its 6 O, Li shares corners with 12 Li (Li–O–Li 104 to 114°).", "Another structure of this formula, one from the Materials Project in space group Pnnm, lies 39 meV per atom below the crystal. That structure has a formation energy of −0.988 eV per atom and 8.9 Å³ per atom, and is listed with 6 atoms in its primitive cell. On its own mesh of k-points, that structure's gap is 0.4 eV in r²SCAN (a full calculation may find another magnetic order, and a gap that differs by about 1 eV). The Materials Project or the COD lists a sample in that space group.", "The magnetic order is undecided, since the lowest states are too close to rank with confidence.", "The band gap is indirect, from Γ to the zone-boundary point k = (0.5, 0.5, 0.5). The least direct gap lies at the zone-boundary point k = (0, 0, 0.5). Here k is in the reciprocal axes of the conventional cell."]}, "run_times": {"relaxation_and_ground_state": ["The learned potential PET-MAD, first guess at the structure, which DFT may not use (12 atoms): 11 s on 4 vCPUs (AMD EPYC).", "r²SCAN single point, 7 runs (12 atoms): from 6 s (5×5×5 k-mesh, spin-polarised) to 14 s (250 k-points, spin-polarised, light settings) on 4 vCPUs (AMD EPYC), summing to 66 s.", "r²SCAN single point, 9 runs (spin-polarised): from 5 s (12 atoms, 250 k-points, light settings) to 24 s (24 atoms, 216 k-points) on 16 vCPUs, summing to 1.8 min.", "r²SCAN relaxation, 5 runs (spin-polarised): from 8 s (12 atoms, 432 k-points, 5 steps) to 30 s (24 atoms, 72 k-points, 12 steps) on 16 vCPUs (AMD EPYC), summing to 91 s.", "r²SCAN single point with band energies, 2 runs (12 atoms, 432 k-points, spin-polarised): 11 s (bands at 58 k-points) and 22 s (bands at 329 k-points) on 16 vCPUs (AMD EPYC).", "Together these used 68 vCPU-minutes."]}}